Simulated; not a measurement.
{"formula": "WIr", "space_group": "Pmma", "property": "core-level shift in X-ray photoemission", "of": {"line": "Ir 4f", "reference": "iridium, in space group 225"}, "method": {"name": "r²SCAN without spin–orbit coupling, with a core electron lifted to the Fermi level on one atom in a supercell of 32 atoms, and the valence electrons relaxed (ΔSCF). Our own script subtracts the reference crystal's result", "program": "VASP 6.6.1", "known_error": "In our tests on 43 lines of metals it missed the measured shifts by 0.3 eV on average, and Pd's and Pt's in intermetallics were about 0.6 too high."}, "notes": ["A positive shift is a higher binding energy than the reference's. The initial-state part is from the level's depth in the ground state, and the screening part is positive where the hole is screened less well than in the reference. Satellites, vibrations and surfaces are left out.", "The level's depth is from the crystal's own cell, and the screening part from two runs of the supercell with the same settings, with the hole and without. There the hole's atom is a species of its own, and the others may have softer PAW files.", "The reference was calculated at its measured structure."], "structure": {"cell": {"a": 4.456, "b": 2.766, "c": 4.827}, "sites": [["W", "2e", 0.25, 0, 0.1724], ["Ir", "2f", 0.25, 0.5, 0.6768]], "relaxed_in": "r²SCAN", "starting_structure": "a measured one from the Crystallography Open Database"}, "values": {"binding_energy_from_the_fermi_level_eV": 60.44, "binding_energy_shift_eV": -0.36, "initial_state_part_eV": -0.56, "screening_part_eV": 0.2, "counted_from": "the Fermi level", "reference_counted_from": "the Fermi level"}, "ground_state": {"method": "r²SCAN", "program": "our DFT code", "energy_above_hull_meV_per_atom": 0, "magnetic_order": "none"}, "run_times": {"this_property": ["VASP, r²SCAN ground state with its core levels, 2 runs: 13 s (1 atom, 24×24×24 k-mesh) and 1.9 min (4 atoms, 3,520 k-points) on 16 vCPUs.", "VASP, r²SCAN ΔSCF core-level binding energy from a ground state and a core-hole run, 2 runs (4×4×4 k-mesh): 4.0 min (27 atoms) and 10 min (32 atoms) on 16 vCPUs (Intel Xeon).", "Together these used 4.4 vCPU-hours.", "Its runs, timed or not, include those on its reference."]}}